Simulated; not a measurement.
{"formula": "KNaLi2(SO4)2", "space_group": "P2_12_12_1", "property": "band gap", "method": {"name": "HSE06, without phonons or spin–orbit coupling, but for the values that name the coupling", "program": "dft"}, "notes": ["Coordinates of k are in the reciprocal axes of the conventional cell."], "structure": {"cell": {"a": 4.918, "b": 7.747, "c": 18.937}, "sites": [["K", "4a", 0.0014, 0.0539, 0.072], ["Na", "4a", 0.0169, 0.2524, 0.2746], ["Li", "4a", 0.0068, 0.7457, 0.9097], ["Li", "4a", 0.0363, 0.1014, 0.8604], ["S", "4a", 0.0091, 0.549, 0.0589], ["S", "4a", 0.0342, 0.9675, 0.7077], ["O", "4a", 0.0189, 0.0702, 0.5183], ["O", "4a", 0.1078, 0.2004, 0.4042], ["O", "4a", 0.1335, 0.8091, 0.6718], ["O", "4a", 0.1317, 0.8897, 0.419], ["O", "4a", 0.1323, 0.1209, 0.6682], ["O", "4a", 0.1523, 0.9731, 0.7795], ["O", "4a", 0.1955, 0.4628, 0.5763], ["O", "4a", 0.2336, 0.532, 0.2896]], "relaxed_in": "r²SCAN", "starting_structure": "a calculated one from the Materials Project"}, "values": {"band_gap_eV": 7.34, "gap_type": "indirect, but nearly direct", "valence_top_at": "zone-boundary point k = (0.5, 0, 0.5)", "conduction_bottom_at": "Γ", "least_direct_gap_eV": 7.36, "least_direct_gap_at": "Γ", "band_gap_with_spin_orbit_eV": 7.34}, "ground_state": {"method": "r²SCAN", "program": "dft", "energy_above_hull_meV_per_atom": 0, "band_gap_eV": 6.19, "magnetic_order": "none"}, "notes_on_the_results": {"notes": ["Spin–orbit coupling doesn't change the gap in r²SCAN on this structure, and so is taken not to change HSE06's."], "on_the_method": {"known_error": "In our tests on 19 crystals other than halides to which it gave over 6 eV, HSE06 missed the measured gap, mostly an edge of absorption, by 0.65 eV on average, and was usually too narrow."}}, "run_times": {"this_property": ["HSE06 single point with band energies (56 atoms, 8 k-points, bands at 4 k-points): 43 s on 32 vCPUs (AMD EPYC).", "r²SCAN+SOC single point with band energies (56 atoms, 18 k-points, with a search for the band edges over many further k-points): 5.8 min on 16 vCPUs (AMD EPYC).", "Together these used 1.9 vCPU-hours.", "Of these, the runs added for a study of the band edges with spin–orbit coupling (methods run: r²SCAN+SOC) used 93 vCPU-minutes.", "A calculation may also rest on runs that weren't added for it."]}}